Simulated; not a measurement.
{"material": "amorphous In₃₇Sn₃₄Zn₂₉ oxide", "nominal_atomic_percent": {"In": 14.65, "O": 60.4, "Sn": 13.47, "Zn": 11.49}, "how_its_cells_were_made": "The learned potential PET-MAD-S 1.6 cooled 6 melts of about 96 atoms (starting temperature 3600 to 4000 K) at 79 to 240 K/ps, with its pressure corrected to DFT's, to 45% of their starting temperature, and then to 300 K in a few ps. VASP, in r²SCAN+rVV10 without spin, then relaxed each glass's atoms and volume at 0 K. Springs kept the hot anions from pairing. So fast a quench leaves more disorder than a real glass has, and the composition may really crystallise or unmix.", "cell": "Number 3 of 6. One cell's values scatter about the glass's.", "atoms_in_the_cell": {"In": 14, "O": 58, "Sn": 13, "Zn": 11}, "structure": {"method": "A learned potential's quench, last relaxed in r²SCAN+rVV10 by our DFT code.", "cubic_cell_side_angstrom": 10.682, "positions_angstrom": {"In": [[10.63, 8.11, 2.77], [6.63, 5.67, 5.39], [5.4, 0.52, 7.43], [5.38, 7.95, 10.58], [4.06, 7.52, 4.77], [2.54, 1.93, 6.67], [10.49, 2.4, 8.12], [0.13, 0.5, 0.64], [8.23, 0.73, 9.38], [8.4, 2.7, 5.86], [2.83, 8.08, 7.93], [5.95, 3.57, 9.83], [1.43, 4.82, 3.28], [3.28, 2.51, 1.91]], "O": [[5.32, 7.01, 6.33], [8.59, 3.39, 7.82], [3.14, 0.6, 2.76], [9.03, 7.24, 3.8], [4.68, 10.0, 0.46], [10.57, 3.11, 6.01], [9.74, 9.98, 9.78], [1.84, 8.88, 3.17], [10.4, 5.09, 2.17], [7.76, 10.6, 0.79], [3.16, 5.93, 3.74], [6.44, 5.17, 8.49], [1.95, 10.21, 0.34], [6.38, 1.48, 9.22], [10.44, 5.78, 7.76], [1.46, 2.8, 2.99], [6.57, 1.31, 2.85], [0.21, 4.58, 10.28], [5.23, 2.53, 0.83], [9.94, 9.98, 2.21], [4.17, 0.77, 5.56], [6.99, 8.76, 9.48], [6.66, 9.61, 6.85], [5.81, 6.59, 3.58], [10.42, 7.76, 0.72], [9.21, 1.1, 4.54], [2.76, 6.07, 6.93], [0.38, 5.85, 4.94], [5.59, 5.63, 0.54], [7.96, 4.32, 4.72], [2.29, 2.22, 10.66], [1.37, 0.7, 5.4], [5.25, 4.29, 6.24], [4.06, 4.26, 9.19], [6.87, 1.27, 5.88], [7.47, 9.75, 3.99], [2.77, 8.71, 5.88], [9.16, 0.71, 7.45], [4.65, 7.3, 8.74], [2.19, 6.26, 9.71], [1.58, 3.56, 8.11], [7.35, 7.67, 1.31], [3.91, 1.8, 8.22], [8.0, 6.59, 6.77], [3.89, 7.59, 1.37], [8.1, 4.34, 10.25], [1.25, 0.75, 8.24], [4.73, 3.84, 3.05], [9.84, 2.02, 10.1], [3.83, 9.87, 8.46], [9.7, 1.94, 1.95], [9.76, 9.05, 6.19], [0.89, 8.32, 8.52], [4.45, 9.32, 3.7], [8.93, 6.85, 9.59], [2.39, 3.65, 5.46], [7.95, 4.26, 2.07], [2.8, 4.61, 1.33]], "Sn": [[2.86, 0.58, 9.49], [8.41, 0.5, 2.72], [3.29, 9.48, 1.81], [4.38, 5.73, 2.1], [2.24, 4.25, 10.01], [8.27, 10.33, 5.87], [8.59, 8.62, 0.04], [0.3, 6.75, 9.66], [1.12, 4.85, 6.54], [9.58, 3.67, 0.86], [2.76, 10.26, 4.61], [4.57, 5.53, 7.72], [8.44, 5.3, 8.34]], "Zn": [[0.37, 1.98, 4.34], [7.22, 7.97, 3.25], [6.57, 7.92, 7.71], [5.95, 0.73, 0.7], [7.48, 5.75, 0.89], [6.43, 3.18, 2.43], [9.08, 5.25, 3.53], [5.69, 0.36, 4.32], [10.66, 9.86, 7.8], [9.7, 7.16, 5.83], [4.07, 4.09, 4.8]]}}, "density": {"method": "The volume that VASP's r²SCAN+rVV10 gave after the learned potential's quench.", "known_error": "It was 4% from the measured density (root mean square) in 45 oxide glasses and dense films.", "g_per_cm3": 6.54}, "thermal_conductivity": {"method": "Calculated by the harmonic theory of Allen and Feldman, in r²SCAN+rVV10 without spin, by our plane-wave PAW DFT code. That relaxed the cell's atoms again at its volume, to 0.003 eV/Å, and found its force constants by perturbation theory, at 500 eV and Γ. They were interpolated to 4×4×4 wavevectors, with the long-ranged forces of the Born charges. A mode's diffusivity sums its couplings to the others by the heat flux, and we gave that sum's delta function a Gaussian's standard deviation of 1 meV, which is four spacings of the lower half of the modes. The modes have Bose–Einstein statistics, and the structure is frozen at every temperature. Anharmonicity, the long free paths of sound waves, any electrons' heat and a film's interfaces are left out.", "known_error": "It usually reads low, and it failed its check on films. For about 55 bulk oxide glasses at room temperature, it gave a median 0.8 of the measured value, and 0.65 to 1.1 for eight in ten. About a quarter of those were measured as diffusivities, which we multiplied by our own heat capacities. For 19 oxide and nitride films the median was 0.8 too, but that range was 0.5 to 1.6, and it predicted the changes between one laboratory's films no better than assuming none. In–Zn and In–Ga–Zn oxides read 0.45 to 0.75, and no oxide of Hf or Zr could be checked. Other temperatures are nearly unchecked, and the cold values can be much lower still, as Si₃N₄'s was at 100 K.", "at_300_k_w_per_m_k": 0.774, "along_x_y_and_z_at_300_k_w_per_m_k": [0.772, 0.76, 0.791], "by_temperature_w_per_m_k": {"100 K": 0.434, "150 K": 0.57, "200 K": 0.664, "250 K": 0.729, "300 K": 0.774, "400 K": 0.829, "500 K": 0.859, "600 K": 0.876}}, "dielectric_response": {"method": "Perturbation theory in r²SCAN+rVV10 by our DFT code, on a shifted 2×2×2 mesh, with the ions' part from the harmonic modes at Γ. One soft mode can dominate that part in a cell.", "known_error": "These weren't themselves checked against measurements. In 356 oxide cells both constants were a median 2% above those of a method in VASP, whose static constant erred by about 25% against measured oxides. That one was 1.6 to 1.8 times too high for five of nine films with much La or Zr, and only 0.4 to 0.6 of the four highest measured constants, those of Nb₂O₅, SrTa₂O₆, LaLuO₃ and a bismuth borate.", "electronic_dielectric_constant": 4.36, "static_dielectric_constant": 15.1, "mean_born_charges_e": {"In": 3.28, "O": -2.11, "Sn": 4.02, "Zn": 2.18}}, "notes_on_the_results": {"remarks": ["1 of the 6 melts showed Bragg peaks at first, and ended amorphous only when cooled again, faster."]}, "run_times": ["r²SCAN+rVV10 relaxation, perturbation theory with a field and Allen–Feldman sums in our DFT code (96 atoms): 791 s on 16 vCPUs (Intel Xeon)."]}